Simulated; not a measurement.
{"formula": "La3Rh2Cu2Ge4", "space_group": "Immm", "property": "Bader charges", "method": {"name": "r²SCAN, with Bader's analysis of the density", "program": "our DFT code", "known_error": "In our tests on over 100 crystals, our DFT code's and VASP's mean charges of an element differed by 0.01 e in the median, and by about 0.3 e at most, in perchlorates, where our DFT code's match a calculation with all the electrons."}, "notes": ["Sites are numbered by element in the order of the structure's list, and are given only where an element's atoms differ by 0.05 e or more.", "A Bader charge is not an oxidation state: in a salt it's usually smaller, and in an alloy it also counts how the atoms share the space.", "Our own script averages the atoms' charges, and gives any maximum of the density on a bond between two like atoms of a non-metal or metalloid to those atoms.", "Electrons between the atoms, as in an electride, count as an atom's unless the density has a maximum there."], "structure": {"cell": {"a": 4.258, "b": 4.227, "c": 24.803}, "sites": [["La", "2a", 0, 0, 0], ["La", "4j", 0.5, 0, 0.3512], ["Rh", "4i", 0, 0, 0.2493], ["Cu", "4j", 0.5, 0, 0.097], ["Ge", "4i", 0, 0, 0.4485], ["Ge", "4j", 0.5, 0, 0.1965]], "relaxed_in": "r²SCAN", "starting_structure": "a calculated one from the Open Quantum Materials Database"}, "values": {"mean_charges_e": {"La": 1.53, "Rh": -0.66, "Cu": -0.5, "Ge": -0.57}, "charges_of_unlike_sites_e": {"Ge1": -0.93, "Ge2": -0.2}, "mean_basin_volumes_Å3": {"La": 22.1, "Rh": 18.9, "Cu": 18.3, "Ge": 20.6}}, "ground_state": {"method": "r²SCAN", "program": "our DFT code", "energy_above_hull_meV_per_atom": 2, "magnetic_order": "none"}, "run_times": {"this_property": ["Our DFT code, r²SCAN single point with Bader charges (11 atoms, 400 k-points): 66 s on 4 vCPUs (AMD EPYC)."]}}